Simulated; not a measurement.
{"formula": "Li3CmSe3", "space_group": "R-3", "property": "relaxed structure and formation energy", "method": {"name": "r²SCAN", "program": "dft", "known_error": "On compounds of Pa to Cm in our tests, with or without rVV10, it missed over 50 measured formation enthalpies by 0.07 to 0.08 eV per atom and 147 volumes by 2.2% on average."}, "notes": ["DFT took every step of the relaxation. No distortion of lower symmetry was looked for, except any that an order of spins or orbitals brings, so the crystal may be unstable against one.", "The values with spin–orbit coupling rest on a further run, with no atom moved and the spins started along c. All the others leave it out. With Pa to Cm we haven't tested the coupling's effect on the formation energy against measurement, and it can differ much between functionals and between programs.", "The hull is built from a list of measured and predicted phases of these elements, in the same method. Most of those were relaxed by a learned potential and then loosely by DFT, which in a few left the potential's cell as it was.", "In our tests the cohesive energies of Th to Cm missed by up to 1 eV per atom.", "The density takes Cm's mass number as 247.", "Our list of phases has no other structure of this formula, so none was compared.", "Nearly all the compounds of Cm from which the hull is built are copies of like elements' compounds, so a missing competing phase is likelier than usual.", "Curium has no stable isotope, so this crystal is radioactive.", "The gap in r²SCAN is typically 20 to 30% too narrow, by our tests.", "With spin–orbit coupling a gap in r²SCAN is usually too narrow, so it needn't be nearer the real one than the gap without.", "r²SCAN can choose the wrong magnetic order, or give one to a crystal that really has none."], "values": {"formation_energy_eV_per_atom": -1.654, "energy_above_hull_meV_per_atom": 15, "cohesive_energy_eV_per_atom": 3.95, "band_gap_eV": 2.76, "gap_is_direct": false, "least_direct_gap_eV": 2.85, "density_g_per_cm3": 5.23, "volume_Å3_per_atom": 22.88, "magnetic_order": "antiferromagnetic", "kind_of_order_is_decided_in_this_method": true, "net_moment_μB_per_formula_unit": 0.0, "formation_energy_with_spin_orbit_eV_per_atom": -1.644, "band_gap_with_spin_orbit_eV": 2.37, "dimensions_of_bonding": 3, "is_polar": false, "nearest_neighbours_Å": {"Li–Se": 2.56, "Cm–Se": 2.91}, "neighbours": {"Li": "4 Se at 2.56 to 2.62 Å [LiSe₄ tetrahedron, angles 102 to 125°]", "Cm": "6 Se (3 at 2.91 and 3 at 2.94 Å) [CmSe₆ octahedron, angles 87 to 96°]", "Se": "4 Li at 2.56 to 2.62 Å and 2 Cm at 2.91 and 2.94 Å"}, "shortest_distances_of_other_pairs_Å": {"Li–Li": 3.0, "Li–Cm": 3.54}, "lowest_mixture_of_other_formulas": [{"formula": "LiCmSe2", "space_group": "R-3m", "share_of_atoms": 0.571, "formation_energy_eV_per_atom": -1.849, "structure_is_by_analogy": true}, {"formula": "Li2Se", "space_group": "Fm-3m", "share_of_atoms": 0.429, "formation_energy_eV_per_atom": -1.429, "structure_is_from": "the Materials Project"}], "energy_above_that_mixture_meV_per_atom": 15}, "structure": {"cell": {"a": 7.365, "c": 20.46}, "sites": [["Li", "18f", 0.0088, 0.3091, 0.122], ["Cm", "6c", 0, 0, 0.3338], ["Se", "18f", 0.0039, 0.3613, 0.9159]], "relaxed_in": "r²SCAN", "before_relaxation": {"source": "a guess, made by putting other elements into another crystal's structure, with its cell estimated from like compounds, by learned potentials and a fit to DFT's volumes", "space_group": "R-3", "cell": {"a": 7.386, "c": 20.489}, "sites": [["Li", "18f", 0.008, 0.3113, 0.1221], ["Cm", "6c", 0, 0, 0.3337], ["Se", "18f", 0.0035, 0.3593, 0.9151]]}}, "notes_on_the_results": {"notes": ["Through its 4 Se, Li shares edges with 3 Li and 2 Cm, and corners with 6 Li (Li–Se–Li 97 to 121°) and 4 Cm. Through its 6 Se, Cm shares edges with 6 Li and 3 Cm, and corners with 12 Li.", "The formation energy is relative to bcc Li, antiferromagnetic distorted double hcp Cm and trigonal Se.", "The relaxed crystal is itself among the listed phases, one built by analogy with a form of Li₃NdSe₃.", "The band gap is indirect, from Γ to the zone-boundary point k = (0, 0.5, 1). The least direct gap lies at Γ. Here k is in the reciprocal axes of the conventional cell."]}, "run_times": {"relaxation_and_ground_state": ["r²SCAN single point, 5 runs (14 atoms, spin-polarised): from 32 s (3×3×3 k-mesh, light settings) to 42 s (4×4×4 k-mesh, light settings) on 4 vCPUs (Intel Xeon), summing to 3.2 min.", "r²SCAN single point, 8 runs (spin-polarised): from 13 s (28 atoms, 25 k-points, light settings) to 61 s (28 atoms, 32 k-points, light settings) on 16 vCPUs (Intel Xeon), summing to 5.3 min.", "r²SCAN relaxation (14 atoms, 3×3×3 k-mesh, spin-polarised, 5 steps): 39 s on 16 vCPUs (Intel Xeon).", "r²SCAN single point with band energies, 2 runs (14 atoms, 5×5×5 k-mesh, spin-polarised): 60 s (bands at 26 k-points) and 76 s (bands at 51 k-points) on 16 vCPUs (Intel Xeon).", "r²SCAN single point with band energies (14 atoms, 25 k-points, bands at 10 k-points, spin-polarised): 79 s on 4 vCPUs (Intel Xeon).", "r²SCAN+SOC single point with band energies, 2 runs (14 atoms, 25 k-points): 97 s (bands at 10 k-points) and 5.6 min (with a search for the band edges over many further k-points) on 16 vCPUs (Intel Xeon).", "Together these used 4.4 vCPU-hours."]}}